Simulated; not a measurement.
{"formula": "GeS", "space_group": "Pnma", "property": "spin–orbit splittings at the band edges", "method": {"name": "r²SCAN with spin–orbit coupling", "program": "dft", "known_error": "In our tests on 11 semiconductors with no atom heavier than tellurium, r²SCAN's split-off energies were typically 5% under the measured ones (in Carrier and Wei, arXiv:cond-mat/0403409), while its gaps are usually too narrow, and its spin splittings have had only one test against measurement (Sakano et al., arXiv:1205.3005)."}, "notes": ["The bands, and so the gap, were made self-consistent with spin–orbit coupling, with no atom moved.", "The crystal has an inversion, which with time reversal keeps every level twofold, so no band's spins are split.", "The remaining notes are on the crystal's structure and ground state.", "The gap in r²SCAN+rVV10 is typically 20 to 30% too narrow, by our tests."], "values": {"r²SCAN_gap_without_the_coupling_eV": 1.31, "r²SCAN_gap_with_the_coupling_eV": 1.31, "valence_top_at": "Γ", "conduction_bottom_at": "Γ", "valence_spin_splitting_meV": 0, "valence_spin_splitting_coefficient_α_eV_Å": 0, "conduction_spin_splitting_meV": 0, "conduction_spin_splitting_coefficient_α_eV_Å": 0}, "measured": ["The measured band gap is 1.69 eV, an indirect gap, extrapolated to 0 K, by optical absorption, on an exfoliated flake, taken here to be of the form with space group Pnma (Tołłoczko et al., Materials Advances, 2020).", "A measured gap includes the effects of vibrations and of spin–orbit coupling, which usually narrow it, and an optical one is lower again by the exciton's binding. Where the gap is indirect, a value that isn't said to be direct or indirect may be the lowest direct gap.", "Measured: band gap 1.77 eV (298 K).", "Measured: band gap 1.74 eV (orthorhombic, 4.2 K).", "Measured: band gap 1.65 eV (orthorhombic, direct)."], "structure": {"cell": {"a": 10.574, "b": 3.604, "c": 4.424}, "sites": [["Ge", "4c", 0.1244, 0.25, 0.1302], ["S", "4c", 0.3476, 0.25, 0.9902]], "relaxed_in": "r²SCAN+rVV10", "starting_structure": "a measured one from the Crystallography Open Database"}, "ground_state": {"method": "r²SCAN+rVV10", "program": "dft", "energy_above_hull_meV_per_atom": 20, "magnetic_order": "none"}, "notes_on_the_results": {"notes": ["Without the coupling, neither edge is a threefold level that lies clear of the other bands, so no split-off energy is given."]}, "run_times": {"this_property": ["r²SCAN single point, 2 runs (8 atoms): 4 s (60 k-points) and 7 s (240 k-points) on 4 vCPUs (Intel Xeon).", "r²SCAN single point with band energies, 2 runs (8 atoms, 60 k-points): 5 s (bands at 14 k-points) and 9 s (bands at 100 k-points) on 4 vCPUs (Intel Xeon).", "r²SCAN+SOC single point with band energies (8 atoms, 60 k-points, with a search for the band edges): 1.8 min on 16 vCPUs (Intel Xeon).", "Together these used 30 vCPU-minutes."]}}